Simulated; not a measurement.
{"formula": "Cu6AsSe2", "space_group": "C2/c", "property": "relaxed structure and formation energy", "method": {"name": "r²SCAN", "program": "dft", "known_error": "On compounds other than oxides and halides in our tests, it missed measured formation enthalpies by 0.06 eV per atom and volumes by 1.6% on average. Its competing phases and elements may have used any of our builds. Put on one zero, their energies agreed within 0.13 meV per atom in nine of ten, but about one magnetic run in fifty ended in another state."}, "notes": ["A learned potential took the relaxation's first steps, and DFT finished it. No distortion of lower symmetry was looked for, except any that an order of spins or orbitals brings, so the crystal may be unstable against one.", "The hull is built from a list of measured and predicted phases of these elements, in the same method. Most of those were relaxed by a learned potential and then loosely by DFT, which in a few left the potential's cell as it was.", "In our tests the cohesive energies of 22 transition metals missed by 0.4 eV per atom on average, and a compound carries its elements' errors in proportion.", "The states at the Fermi level are averaged over about 0.1 eV.", "A label such as Cu1 counts that element's sites, in the structure's order.", "The formation energy is relative to fcc Cu, black As (not its usual form) and trigonal Se.", "Our list of phases has no other structure of this formula, so none was compared."], "values": {"formation_energy_eV_per_atom": -0.04, "energy_above_hull_meV_per_atom": 70, "cohesive_energy_eV_per_atom": 3.52, "band_gap_eV": 0.0, "states_at_fermi_level_per_eV_per_atom": 0.43, "unenhanced_sommerfeld_coefficient_mJ_per_K2_per_mol_of_atoms": 1.01, "density_g_per_cm3": 7.08, "volume_Å3_per_atom": 16.01, "magnetic_order": "none", "dimensions_of_bonding": 3, "is_polar": false, "nearest_neighbours_Å": {"Cu–As": 2.4, "Cu–Se": 2.41}, "neighbours": {"Cu1": "1 As at 2.40 Å, 2 Se at 2.41 and 2.69 Å and 7 Cu at 2.54 to 2.78 Å", "Cu2": "1 As at 2.43 Å, 2 Se at 2.45 Å and 6 Cu at 2.54 to 3.01 Å", "Cu3": "2 Se at 2.45 and 2.46 Å, 2 As at 2.47 and 2.52 Å and 5 Cu at 2.56 to 3.03 Å", "As": "8 Cu at 2.40 to 2.52 Å", "Se": "6 Cu at 2.41 to 2.69 Å"}, "lowest_mixture_of_other_formulas": [{"formula": "Cu", "share_of_atoms": 0.389}, {"formula": "CuAsSe", "space_group": "Pnma", "share_of_atoms": 0.333, "formation_energy_eV_per_atom": -0.172, "structure_is_from": "the Materials Project"}, {"formula": "Cu3Se2", "space_group": "P-42_1m", "share_of_atoms": 0.278, "formation_energy_eV_per_atom": -0.191, "structure_is_from": "the Materials Project"}], "energy_above_that_mixture_meV_per_atom": 70}, "structure": {"cell": {"a": 14.037, "b": 6.057, "c": 7.933, "beta": 121.28}, "sites": [["Cu", "8f", 0.0319, 0.1643, 0.1207], ["Cu", "8f", 0.1076, 0.1679, 0.8907], ["Cu", "8f", 0.1258, 0.4778, 0.6112], ["As", "4e", 0, 0.4963, 0.25], ["Se", "8f", 0.1785, 0.085, 0.6725]], "relaxed_in": "r²SCAN", "before_relaxation": {"source": "a calculated one from the Alexandria database", "space_group": "C2/c", "cell": {"a": 14.253, "b": 6.102, "c": 8.061, "beta": 122.06}, "sites": [["Cu", "8f", 0.031, 0.1659, 0.1205], ["Cu", "8f", 0.108, 0.1634, 0.894], ["Cu", "8f", 0.1241, 0.4741, 0.6118], ["As", "4e", 0, 0.4999, 0.25], ["Se", "8f", 0.1796, 0.0834, 0.6809]]}}, "notes_on_the_results": {"notes": ["Through its 1 As and 2 Se, Cu1 shares edges with 2 Cu, and corners with 13 Cu (Cu–Se/As–Cu 63 to 169°). Through its 1 As and 2 Se, Cu2 shares an edge with 1 Cu, and corners with 15 Cu (Cu–Se/As–Cu 63 to 135°). Through its 2 As and 2 Se, Cu3 shares edges with 3 Cu, and corners with 18 Cu (Cu–As/Se–Cu 63 to 175°).", "The CuAsSe in the mixture lies 3 meV per atom below a measured form, which is in space group Pbcn (COD 1528199).", "No lower state came from starting with parallel or opposed spins."]}, "run_times": {"relaxation_and_ground_state": ["The learned potential PET-MAD, first guess at the structure, which DFT may not use (18 atoms): 10 s on 4 vCPUs (AMD EPYC).", "r²SCAN single point (18 atoms, 36 k-points, spin-polarised): 66 s on 4 vCPUs (Intel Xeon).", "r²SCAN single point, 11 runs: from 13 s (18 atoms, 120 k-points, light settings) to 86 s (36 atoms, 64 k-points, spin-polarised, light settings) on 16 vCPUs (Intel Xeon), summing to 6.4 min.", "r²SCAN relaxation (18 atoms, 135 k-points, 7 steps): 50 s on 16 vCPUs (Intel Xeon).", "r²SCAN single point with band energies (18 atoms, 160 k-points, bands at 242 k-points): 43 s on 16 vCPUs (Intel Xeon).", "Together these used 2.2 vCPU-hours."]}}